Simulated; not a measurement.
{"series": "Core levels of the products of the adsorption of the hydrogen halides on bare α-Al₂O₃(1-102)", "what_changes": "the halogen", "about": "These values are gathered from the members' own records, and the series may have further members that aren't given here. A pair of members is compared in the methods that have both. The methods disagree on it if two put it in opposite orders, each by more than any stated margin, and it's otherwise too close to tell if one is within that margin. Signs are counted likewise. A percentage is null where the mean size is within the margin. Agreement between methods doesn't show that they're right.", "quantities": [{"quantity": "shift of the named atom's line from the free molecule's, in eV", "methods_and_checks": ["Plane-wave PAW DFT in VASP 6.6.1, as the difference of total energies with and without a core hole, corrected on a surface for the hole's periodic images. Each functional takes the same structure, which r²SCAN+rVV10 in our DFT code relaxed, mostly from a learned potential's proposal. Each element's binding energies are tied to one measured line, so the functionals' agreement on their size shows little, and it's their changes between members that test them. The runs have a frozen core, and on our test molecules r²SCAN's 2p shifts of Al, Si, P and S were on average 6 to 7% larger than all-electron PySCF's, by up to 0.6 eV, and some metals' were off by as large a share or more. A small shift whose initial- and final-state parts nearly cancel can be off by a larger one. A member with unlike atoms of an element gives the sort that its note names. Unless the quantity names an element, that atom can be of another element from one member to the next, as the one that binds comes first. Outside metals each face has its own zero, its vacuum level, so a change of binding energy between faces includes that of their potentials, and spectra wouldn't show it as it stands. Members can differ in their site and coverage, and their own records have the known errors."], "members": [{"member": "HF", "note": "1s of F, bonded to Al of the surface; counted from free HF's F bonded to H; its sort is unchecked against measurements", "r²SCAN": -4.6, "HSE06": -4.71, "PBEsol": -4.55}, {"member": "HCl", "note": "2p3/2 of Cl, bonded to Al of the surface; counted from free HCl's Cl bonded to H; its sort is unchecked against measurements", "r²SCAN": -3.78, "HSE06": -3.83, "PBEsol": -3.71}, {"member": "HBr", "note": "3d5/2 of Br, bonded to Al of the surface; counted from free HBr's Br bonded to H; its sort is unchecked against measurements", "r²SCAN": -3.54, "HSE06": -3.58, "PBEsol": -3.46}], "agreement": {"margin": 0.1, "all methods": {"on_each_member's_sign": {"agree": 3, "disagree": 0}, "on_each_pair's_order": {"agree": 3, "disagree": 0}}, "HSE06 against r²SCAN": {"on_each_member's_sign": {"agree": 3, "disagree": 0}, "on_each_pair's_order": {"agree": 3, "disagree": 0}, "mean_difference": -0.0667, "mean_absolute_difference_as_percent_of_the_mean_size": 1.7, "mean_absolute_difference_in_changes_between_members_as_percent_of_their_mean_size": 6.6}, "PBEsol against r²SCAN": {"on_each_member's_sign": {"agree": 3, "disagree": 0}, "on_each_pair's_order": {"agree": 3, "disagree": 0}, "mean_difference": 0.0667, "mean_absolute_difference_as_percent_of_the_mean_size": 1.7, "mean_absolute_difference_in_changes_between_members_as_percent_of_their_mean_size": 2.8}}}, {"quantity": "shift from the substrate's own line, of a surface atom that the species has changed, in eV", "methods_and_checks": ["Plane-wave PAW DFT in VASP 6.6.1, as the difference of total energies with and without a core hole, corrected on a surface for the hole's periodic images. Each functional takes the same structure, which r²SCAN+rVV10 in our DFT code relaxed, mostly from a learned potential's proposal. Each element's binding energies are tied to one measured line, so the functionals' agreement on their size shows little, and it's their changes between members that test them. The runs have a frozen core, and on our test molecules r²SCAN's 2p shifts of Al, Si, P and S were on average 6 to 7% larger than all-electron PySCF's, by up to 0.6 eV, and some metals' were off by as large a share or more. A small shift whose initial- and final-state parts nearly cancel can be off by a larger one. A member with unlike atoms of an element gives the sort that its note names. Unless the quantity names an element, that atom can be of another element from one member to the next, as the one that binds comes first. Outside metals each face has its own zero, its vacuum level, so a change of binding energy between faces includes that of their potentials, and spectra wouldn't show it as it stands. Members can differ in their site and coverage, and their own records have the known errors."], "members": [{"member": "HF", "note": "2p3/2 of surface Al bonded to 5 O, and to F of the species; its sort is unchecked against measurements", "r²SCAN": 0.03, "HSE06": 0.09, "PBEsol": 0.05}, {"member": "HCl", "note": "2p3/2 of surface Al bonded to 5 O, and to Cl of the species; its sort is unchecked against measurements", "r²SCAN": 0.07, "HSE06": 0.11, "PBEsol": 0.08}, {"member": "HBr", "note": "2p3/2 of surface Al bonded to 5 O, and to Br of the species; its sort is unchecked against measurements", "r²SCAN": 0.04, "HSE06": 0.08, "PBEsol": 0.04}], "agreement": {"margin": 0.1, "all methods": {"on_each_member's_sign": {"agree": 0, "disagree": 0, "too_close_to_tell": 3}, "on_each_pair's_order": {"agree": 0, "disagree": 0, "too_close_to_tell": 3}}, "HSE06 against r²SCAN": {"on_each_member's_sign": {"agree": 0, "disagree": 0, "too_close_to_tell": 3}, "on_each_pair's_order": {"agree": 0, "disagree": 0, "too_close_to_tell": 3}, "mean_difference": 0.0467, "mean_absolute_difference_as_percent_of_the_mean_size": null, "mean_absolute_difference_in_changes_between_members_as_percent_of_their_mean_size": null}, "PBEsol against r²SCAN": {"on_each_member's_sign": {"agree": 0, "disagree": 0, "too_close_to_tell": 3}, "on_each_pair's_order": {"agree": 0, "disagree": 0, "too_close_to_tell": 3}, "mean_difference": 0.01, "mean_absolute_difference_as_percent_of_the_mean_size": null, "mean_absolute_difference_in_changes_between_members_as_percent_of_their_mean_size": null}}}]}